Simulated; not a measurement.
{"formula": "C6H8CuN6O8", "space_group": "P2_1/c", "property": "effective masses", "method": {"name": "r²SCAN+rVV10 without spin–orbit coupling or phonons, as the bare bands' conductivity masses, averaged over each edge's carriers at 300 K", "program": "The DFT code and BoltzTraP2 26.3.1"}, "notes": ["A carrier's mass is the harmonic mean over directions.", "The distance to the next band is the least at one k-point, among the states within 0.1 eV of the edge.", "A density-of-states mass is that of one band with both spins which would hold as many carriers.", "The moments are held in their order, which a real crystal may have lost at 300 K. Another order, even of nearly the same energy, can halve or double a heavy mass.", "Values are capped at 50 mₑ. A heavier mass is only rough, and the interpolation's noise can make it far too light.", "Coordinates of k are in the reciprocal axes of the conventional cell.", "The remaining notes are on the crystal's structure and ground state.", "Without a U, the gap in r²SCAN+rVV10 of a compound with moments on an open d shell can be several times too narrow.", "r²SCAN+rVV10 can choose the wrong magnetic order, or give one to a crystal that really has none."], "caution": "Some of these results are doubtful; see the notes after them.", "values": {"electron_mass_mₑ": 38, "electron_masses_by_direction_mₑ": {"along [10−1]": 17, "along b": "over 50", "along [101]": "over 50"}, "electron_density_of_states_mass_mₑ": 16, "effective_density_of_conduction_states_at_300_K_per_cm3": 1.5e+21, "conduction_bottom_at": "near k = (0.17, 0.06, −0.22)", "distance_to_the_next_conduction_band_of_its_spin_eV": 0.0, "distance_to_the_conduction_bottom_of_the_other_spin_eV": 0.65, "hole_mass_mₑ": 15, "hole_masses_by_direction_mₑ": {"at 20° from a": 8.8, "along b": 16, "at 20° from the normal to the ab plane": 39}, "hole_density_of_states_mass_mₑ": 13, "effective_density_of_valence_states_at_300_K_per_cm3": 1.1e+21, "valence_top_at": "near k = (0.33, 0, 0.17)", "distance_to_the_next_valence_band_of_its_spin_eV": 0.0, "distance_to_the_valence_top_of_the_other_spin_eV": 0.03}, "structure": {"cell": {"a": 6.84, "b": 12.2, "c": 6.786, "beta": 115.55}, "sites": [["Cu", "2a", 0, 0, 0], ["C", "4e", 0.1917, 0.1293, 0.7828], ["C", "4e", 0.2141, 0.5762, 0.2439], ["C", "4e", 0.3027, 0.0335, 0.7515], ["O", "4e", 0.0399, 0.1206, 0.8429], ["O", "4e", 0.088, 0.598, 0.3325], ["O", "4e", 0.3923, 0.0358, 0.2635], ["O", "4e", 0.4498, 0.6384, 0.8091], ["N", "4e", 0.2421, 0.2303, 0.7478], ["N", "4e", 0.2546, 0.6568, 0.1362], ["N", "4e", 0.4904, 0.0456, 0.7224], ["H", "4e", 0.1474, 0.2075, 0.2561], ["H", "4e", 0.1871, 0.7311, 0.1338], ["H", "4e", 0.3383, 0.6449, 0.0458], ["H", "4e", 0.3543, 0.2417, 0.6904]], "relaxed_in": "r²SCAN+rVV10", "starting_structure": "a measured one from the Crystallography Open Database"}, "ground_state": {"method": "r²SCAN+rVV10", "program": "dft", "energy_above_hull_meV_per_atom": 306, "magnetic_order": "ferromagnetic", "kind_of_order_is_decided_in_this_method": false}, "notes_on_the_results": {"notes": ["Electrons, whose edge lies at a point near k = (0.17, 0.06, −0.22): 17.4 mₑ along [10−1], 57 along b and 330 along [101], with a harmonic mean of 38.5. Their density-of-states mass, that of one band with both spins which would hold as many carriers as all their valleys do, is 15.5 mₑ. At the edge's own wavevector, the next band of its spin lies 0.02 eV higher. Among the states within 0.1 eV of the edge, that vertical distance falls to zero. The other spin's edge lies about 0.65 eV higher.", "HSE06 puts the conduction bottom at zone-boundary point k = (0, 0, 0.5), so the electrons' masses may differ from these.", "HSE06 puts the valence top at Γ, so the holes' masses may differ from these.", "The gap of these bands, 2.03 eV, is well under HSE06's, 3.73, but HSE06 can overstate the gaps of such compounds, so either may be the nearer.", "The remaining notes are on the crystal's structure and ground state.", "Its volume ends 5% smaller than in the measured structure from which it began. The calculation leaves out thermal and zero-point expansion.", "The magnetic order is undecided, since the lowest states are too close to rank with confidence."], "on_the_method": {"known_error": "We have no test on magnets or on crystals of molecules or on bands as narrow as its electrons' and holes', whose masses depend strongly on the functional, and whose real carriers often hop as small polarons."}}, "run_times": {"this_property": ["r²SCAN+rVV10 single point with band energies, 6 runs (58 atoms, 90 k-points, spin-polarised): from 29 s (bands at 28 k-points) to 3.0 min (bands at 320 k-points) on 16 vCPUs, summing to 12 min.", "BoltzTraP2, band interpolation and Boltzmann transport (58 atoms, 12 bands, 272 irreducible k-points): 4 s on 4 vCPUs (AMD EPYC).", "Together these used 3.2 vCPU-hours."]}}